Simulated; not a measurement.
{"formula": "Sc3Fe2Si3", "space_group": "Cmcm", "property": "Bader charges", "method": {"name": "r²SCAN, with Bader's analysis of the density", "program": "our DFT code", "known_error": "In our tests on over 100 crystals, our DFT code's and VASP's mean charges of an element differed by 0.01 e in the median, and by about 0.3 e at most, in perchlorates, where our DFT code's match a calculation with all the electrons."}, "notes": ["Sites are numbered by element in the order of the structure's list, and are given only where an element's atoms differ by 0.05 e or more.", "A Bader charge is not an oxidation state: in a salt it's usually smaller, and in an alloy it also counts how the atoms share the space.", "Our own script averages the atoms' charges, and gives any maximum of the density on a bond between two like atoms of a non-metal or metalloid to those atoms.", "Electrons between the atoms, as in an electride, count as an atom's unless the density has a maximum there.", "The remaining notes are on the crystal's structure and ground state.", "r²SCAN puts the magnetic metals Cr, Fe and Co too low in energy beside many of their compounds, so one that has been made can seem unstable, most of all where that element is among its competing phases.", "r²SCAN can give a metal moments that are too large, or that the real one lacks, and can choose the wrong order."], "structure": {"cell": {"a": 3.964, "b": 9.935, "c": 13.013}, "sites": [["Sc", "4c", 0, 0.1347, 0.25], ["Sc", "8f", 0, 0.417, 0.1129], ["Fe", "8f", 0, 0.2849, 0.583], ["Si", "4c", 0, 0.8297, 0.25], ["Si", "8f", 0, 0.1137, 0.0403]], "relaxed_in": "r²SCAN", "starting_structure": "a calculated one from the Materials Project"}, "values": {"mean_charges_e": {"Sc": 1.54, "Fe": -0.59, "Si": -1.14}, "charges_of_unlike_sites_e": {"Si1": -1.72, "Si2": -0.85}, "mean_basin_volumes_Å3": {"Sc": 11.3, "Fe": 15.7, "Si": 20.9}}, "ground_state": {"method": "r²SCAN", "program": "our DFT code", "energy_above_hull_meV_per_atom": 4, "magnetic_order": "antiferromagnetic"}, "run_times": {"this_property": ["Our DFT code, r²SCAN single point with Bader charges (16 atoms, 480 k-points, spin-polarised): 1.8 min on 16 vCPUs (AMD EPYC)."]}}